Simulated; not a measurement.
{"formula": "C10H24BrN2NaO5", "space_group": "C2", "property": "Raman spectrum", "method": {"name": "harmonic modes at Γ, from force constants by displacements in r²SCAN+rVV10, and Born charges and Raman tensors by perturbation theory in r²SCAN, with Placzek's formula for a powder's areas at 532 nm and 300 K, off resonance", "program": "The DFT code, with our own scripts for the modes, their symmetries and their areas", "known_error": "In our tests on 40 insulators, half of 110 measured Raman lines were met within 1.4%, and nine in ten within 7%; the line of largest area was the one that is measured strongest in 8 of 10 crystals (whose spectra we took from memory), and no efficiency was set against a measured one."}, "notes": ["Strongest means of largest area. Widths aren't calculated, and a narrow line may stand taller.", "Only a few kinds of bond are examined in naming a mode's motion, so it may also stretch others.", "Stability away from Γ wasn't calculated.", "The remaining notes are on the crystal's structure and ground state.", "The gap in r²SCAN+rVV10 is typically 20 to 30% too narrow, by our tests."], "values": {"lines_allowed_by_symmetry": 126, "strongest_line_cm-1": 3041, "strongest_line_percent_of_area": 19, "strongest_line_efficiency_1e-9_per_cm_per_sr": 99, "total_efficiency_1e-9_per_cm_per_sr": 510, "lines": [{"frequency_cm-1": 44, "symmetry": "A", "area_percent_of_strongest": null, "kinetic_energy_and_motion": "C 49%, O 16%; shifts C₅H₁₁O₂N groups"}, {"frequency_cm-1": 44, "symmetry": "B", "area_percent_of_strongest": null, "kinetic_energy_and_motion": "Br 53%, O 25%"}, {"frequency_cm-1": 52, "symmetry": "B", "area_percent_of_strongest": 15, "kinetic_energy_and_motion": "C 47%, O 32%; shifts C₅H₁₁O₂N groups"}, {"frequency_cm-1": 62, "symmetry": "A", "area_percent_of_strongest": 14, "kinetic_energy_and_motion": "O 34%, Br 29%, C 24%"}, {"frequency_cm-1": 73, "symmetry": "B", "area_percent_of_strongest": 2, "kinetic_energy_and_motion": "Br 38%, C 25%, O 18%"}, {"frequency_cm-1": 78, "symmetry": "B", "area_percent_of_strongest": 1, "kinetic_energy_and_motion": "Br 42%, O 24%, C 20%"}, {"frequency_cm-1": 81, "symmetry": "A", "area_percent_of_strongest": 3, "kinetic_energy_and_motion": "C 56%, H 23%; turns C₅H₁₁O₂N groups"}, {"frequency_cm-1": 90, "symmetry": "B", "area_percent_of_strongest": "<1", "kinetic_energy_and_motion": "C 39%, O 29%; turns C₅H₁₁O₂N groups"}, {"frequency_cm-1": 100, "symmetry": "B", "area_percent_of_strongest": 2, "kinetic_energy_and_motion": "C 44%, O 22%, H 21%"}, {"frequency_cm-1": 102, "symmetry": "A", "area_percent_of_strongest": 10, "kinetic_energy_and_motion": "C 43%, O 34%; shifts C₅H₁₁O₂N groups"}, {"frequency_cm-1": 109, "symmetry": "A", "area_percent_of_strongest": 2, "kinetic_energy_and_motion": "C 37%, O 29%, Br 16%"}, {"frequency_cm-1": 116, "symmetry": "B", "area_percent_of_strongest": 1, "kinetic_energy_and_motion": "O 52%, C 27%, H 15%; bends C₅H₁₁O₂N groups"}, {"frequency_cm-1": 119, "symmetry": "A", "area_percent_of_strongest": 3, "kinetic_energy_and_motion": "C 42%, Br 19%, H 18%; turns C₅H₁₁O₂N groups"}, {"frequency_cm-1": 149, "symmetry": "A", "area_percent_of_strongest": 10, "kinetic_energy_and_motion": "O 57%, C 22%; bends C₅H₁₁O₂N groups"}, {"frequency_cm-1": 162, "symmetry": "B", "area_percent_of_strongest": 1, "kinetic_energy_and_motion": "O 62%, C 20%"}, {"frequency_cm-1": 168, "symmetry": "A", "area_percent_of_strongest": 1, "kinetic_energy_and_motion": "O 33%, Na 30%, C 22%"}, {"frequency_cm-1": 182, "symmetry": "B", "area_percent_of_strongest": "<1", "kinetic_energy_and_motion": "Na 68%"}, {"frequency_cm-1": 187, "symmetry": "B", "area_percent_of_strongest": "<1", "kinetic_energy_and_motion": "O 65%; shifts H₂O groups"}, {"frequency_cm-1": 204, "symmetry": "B", "area_percent_of_strongest": 2, "kinetic_energy_and_motion": "O 37%, C 30%, H 18%"}, {"frequency_cm-1": 221, "symmetry": "A", "area_percent_of_strongest": 6, "kinetic_energy_and_motion": "O 54%, C 25%, H 16%; bends C₅H₁₁O₂N groups"}, {"frequency_cm-1": 236, "symmetry": "B", "area_percent_of_strongest": "<1", "kinetic_energy_and_motion": "O 44%, C 37%, H 15%; bends C₅H₁₁O₂N groups"}, {"frequency_cm-1": 240, "symmetry": "A", "area_percent_of_strongest": 1, "kinetic_energy_and_motion": "C 41%, O 39%, H 17%; bends C₅H₁₁O₂N groups"}, {"frequency_cm-1": 259, "symmetry": "B", "area_percent_of_strongest": 1, "kinetic_energy_and_motion": "H 43%, Na 30%, O 18%; bends C₅H₁₁O₂N groups"}, {"frequency_cm-1": 269, "symmetry": "A", "area_percent_of_strongest": "<1", "kinetic_energy_and_motion": "H 87%; bends C₅H₁₁O₂N groups"}, {"frequency_cm-1": 283, "symmetry": "B", "area_percent_of_strongest": "<1", "kinetic_energy_and_motion": "H 59%, Na 20%; bends C₅H₁₁O₂N groups"}, {"frequency_cm-1": 287, "symmetry": "A", "area_percent_of_strongest": "<1", "kinetic_energy_and_motion": "O 45%, Na 33%"}, {"frequency_cm-1": 333, "symmetry": "A", "area_percent_of_strongest": "<1", "kinetic_energy_and_motion": "H 70%; bends C₅H₁₁O₂N groups"}, {"frequency_cm-1": 337, "symmetry": "B", "area_percent_of_strongest": "<1", "kinetic_energy_and_motion": "H 51%, C 21%, O 20%; bends C₅H₁₁O₂N groups"}, {"frequency_cm-1": 349, "symmetry": "A", "area_percent_of_strongest": "<1", "kinetic_energy_and_motion": "H 44%, C 32%, O 20%; bends C₅H₁₁O₂N groups"}, {"frequency_cm-1": 353, "symmetry": "B", "area_percent_of_strongest": "<1", "kinetic_energy_and_motion": "H 74%, C 21%; bends C₅H₁₁O₂N groups"}, {"frequency_cm-1": 362, "symmetry": "B", "area_percent_of_strongest": "<1", "kinetic_energy_and_motion": "H 62%, C 31%; bends C₅H₁₁O₂N groups"}, {"frequency_cm-1": 371, "symmetry": "A", "area_percent_of_strongest": 1, "kinetic_energy_and_motion": "C 50%, H 39%; bends C₅H₁₁O₂N groups"}, {"frequency_cm-1": 372, "symmetry": "B", "area_percent_of_strongest": 4, "kinetic_energy_and_motion": "O 36%, C 34%, H 29%; bends C₅H₁₁O₂N groups"}, {"frequency_cm-1": 382, "symmetry": "A", "area_percent_of_strongest": 3, "kinetic_energy_and_motion": "C 39%, H 34%, O 25%; bends C₅H₁₁O₂N groups"}, {"frequency_cm-1": 383, "symmetry": "A", "area_percent_of_strongest": 1, "kinetic_energy_and_motion": "H 79%; bends C₅H₁₁O₂N groups"}, {"frequency_cm-1": 385, "symmetry": "B", "area_percent_of_strongest": "<1", "kinetic_energy_and_motion": "H 52%, C 35%; bends C₅H₁₁O₂N groups"}, {"frequency_cm-1": 437, "symmetry": "A", "area_percent_of_strongest": 1, "kinetic_energy_and_motion": "C 50%, H 35%; bends C₅H₁₁O₂N groups"}, {"frequency_cm-1": 439, "symmetry": "B", "area_percent_of_strongest": 3, "kinetic_energy_and_motion": "C 49%, H 36%; bends C₅H₁₁O₂N groups"}, {"frequency_cm-1": 446, "symmetry": "B", "area_percent_of_strongest": "<1", "kinetic_energy_and_motion": "C 45%, H 42%; bends C₅H₁₁O₂N groups"}, {"frequency_cm-1": 447, "symmetry": "A", "area_percent_of_strongest": 3, "kinetic_energy_and_motion": "C 45%, H 43%; bends C₅H₁₁O₂N groups"}, {"frequency_cm-1": 547, "symmetry": "B", "area_percent_of_strongest": "<1", "kinetic_energy_and_motion": "C 33%, H 27%, N 20%; bends C₅H₁₁O₂N groups"}, {"frequency_cm-1": 549, "symmetry": "A", "area_percent_of_strongest": 6, "kinetic_energy_and_motion": "C 33%, H 27%, N 20%; bends C₅H₁₁O₂N groups"}, {"frequency_cm-1": 588, "symmetry": "B", "area_percent_of_strongest": "<1", "kinetic_energy_and_motion": "C 54%, H 33%; bends C₅H₁₁O₂N groups"}, {"frequency_cm-1": 592, "symmetry": "A", "area_percent_of_strongest": 2, "kinetic_energy_and_motion": "C 55%, H 30%; bends C₅H₁₁O₂N groups"}, {"frequency_cm-1": 648, "symmetry": "B", "area_percent_of_strongest": "<1", "kinetic_energy_and_motion": "H 81%; turns H₂O groups"}, {"frequency_cm-1": 718, "symmetry": "A", "area_percent_of_strongest": 1, "kinetic_energy_and_motion": "O 46%, C 44%; bends C₅H₁₁O₂N groups"}, {"frequency_cm-1": 719, "symmetry": "B", "area_percent_of_strongest": "<1", "kinetic_energy_and_motion": "O 35%, H 34%, C 31%; bends C₅H₁₁O₂N groups"}, {"frequency_cm-1": 751, "symmetry": "B", "area_percent_of_strongest": "<1", "kinetic_energy_and_motion": "H 77%; turns H₂O groups"}, {"frequency_cm-1": 787, "symmetry": "B", "area_percent_of_strongest": 1, "kinetic_energy_and_motion": "C 75%, H 18%; stretches C–N symmetrically"}, {"frequency_cm-1": 788, "symmetry": "A", "area_percent_of_strongest": 27, "kinetic_energy_and_motion": "C 75%, H 18%; stretches C–N symmetrically"}, {"frequency_cm-1": 812, "symmetry": "A", "area_percent_of_strongest": "<1", "kinetic_energy_and_motion": "H 95%; turns H₂O groups"}, {"frequency_cm-1": 904, "symmetry": "B", "area_percent_of_strongest": 1, "kinetic_energy_and_motion": "C 48%, H 18%, N 17%"}, {"frequency_cm-1": 906, "symmetry": "A", "area_percent_of_strongest": 2, "kinetic_energy_and_motion": "C 47%, H 19%, O 17%"}, {"frequency_cm-1": 934, "symmetry": "B", "area_percent_of_strongest": "<1", "kinetic_energy_and_motion": "C 51%, H 27%, N 20%"}, {"frequency_cm-1": 936, "symmetry": "A", "area_percent_of_strongest": 4, "kinetic_energy_and_motion": "C 50%, H 27%, N 20%"}, {"frequency_cm-1": 960, "symmetry": "B", "area_percent_of_strongest": "<1", "kinetic_energy_and_motion": "C 39%, H 29%, O 17%"}, {"frequency_cm-1": 961, "symmetry": "A", "area_percent_of_strongest": 8, "kinetic_energy_and_motion": "C 38%, H 30%, N 16%"}, {"frequency_cm-1": 982, "symmetry": "B", "area_percent_of_strongest": "<1", "kinetic_energy_and_motion": "C 45%, H 26%, N 20%; stretches C–N antisymmetrically"}, {"frequency_cm-1": 984, "symmetry": "A", "area_percent_of_strongest": 2, "kinetic_energy_and_motion": "C 46%, H 26%, N 21%; stretches C–N antisymmetrically"}, {"frequency_cm-1": 1008, "symmetry": "B", "area_percent_of_strongest": "<1", "kinetic_energy_and_motion": "H 48%, C 42%; bends C₅H₁₁O₂N groups"}, {"frequency_cm-1": 1010, "symmetry": "A", "area_percent_of_strongest": 2, "kinetic_energy_and_motion": "H 48%, C 42%; bends C₅H₁₁O₂N groups"}, {"frequency_cm-1": 1068, "symmetry": "A", "area_percent_of_strongest": "<1", "kinetic_energy_and_motion": "H 82%, C 17%; bends C₅H₁₁O₂N groups"}, {"frequency_cm-1": 1070, "symmetry": "B", "area_percent_of_strongest": "<1", "kinetic_energy_and_motion": "H 82%, C 17%; bends C₅H₁₁O₂N groups"}, {"frequency_cm-1": 1135, "symmetry": "B", "area_percent_of_strongest": "<1", "kinetic_energy_and_motion": "H 73%, C 23%; bends C₅H₁₁O₂N groups"}, {"frequency_cm-1": 1137, "symmetry": "A", "area_percent_of_strongest": "<1", "kinetic_energy_and_motion": "H 74%, C 23%; bends C₅H₁₁O₂N groups"}, {"frequency_cm-1": 1144, "symmetry": "A", "area_percent_of_strongest": "<1", "kinetic_energy_and_motion": "H 74%, C 22%; bends C₅H₁₁O₂N groups"}, {"frequency_cm-1": 1159, "symmetry": "B", "area_percent_of_strongest": "<1", "kinetic_energy_and_motion": "H 74%, C 21%; bends C₅H₁₁O₂N groups"}, {"frequency_cm-1": 1226, "symmetry": "B", "area_percent_of_strongest": "<1", "kinetic_energy_and_motion": "H 68%, C 21%; bends C₅H₁₁O₂N groups"}, {"frequency_cm-1": 1228, "symmetry": "A", "area_percent_of_strongest": 5, "kinetic_energy_and_motion": "H 68%, C 20%; bends C₅H₁₁O₂N groups"}, {"frequency_cm-1": 1257, "symmetry": "A", "area_percent_of_strongest": 1, "kinetic_energy_and_motion": "H 54%, N 24%, C 22%; bends C₅H₁₁O₂N groups"}, {"frequency_cm-1": 1258, "symmetry": "B", "area_percent_of_strongest": "<1", "kinetic_energy_and_motion": "H 54%, N 23%, C 22%; bends C₅H₁₁O₂N groups"}, {"frequency_cm-1": 1292, "symmetry": "B", "area_percent_of_strongest": 2, "kinetic_energy_and_motion": "H 48%, N 30%, C 22%; bends C₅H₁₁O₂N groups"}, {"frequency_cm-1": 1298, "symmetry": "A", "area_percent_of_strongest": "<1", "kinetic_energy_and_motion": "H 49%, N 28%, C 22%; bends C₅H₁₁O₂N groups"}, {"frequency_cm-1": 1347, "symmetry": "B", "area_percent_of_strongest": "<1", "kinetic_energy_and_motion": "H 62%, C 20%; bends C₅H₁₁O₂N groups"}, {"frequency_cm-1": 1349, "symmetry": "A", "area_percent_of_strongest": 3, "kinetic_energy_and_motion": "H 64%, C 19%; bends C₅H₁₁O₂N groups"}, {"frequency_cm-1": 1353, "symmetry": "B", "area_percent_of_strongest": 1, "kinetic_energy_and_motion": "H 67%; bends C₅H₁₁O₂N groups"}, {"frequency_cm-1": 1355, "symmetry": "A", "area_percent_of_strongest": 1, "kinetic_energy_and_motion": "H 67%; bends C₅H₁₁O₂N groups"}, {"frequency_cm-1": 1401, "symmetry": "B", "area_percent_of_strongest": 1, "kinetic_energy_and_motion": "H 44%, C 36%, O 20%"}, {"frequency_cm-1": 1403, "symmetry": "A", "area_percent_of_strongest": 3, "kinetic_energy_and_motion": "H 68%, C 20%; bends C₅H₁₁O₂N groups"}, {"frequency_cm-1": 1406, "symmetry": "B", "area_percent_of_strongest": "<1", "kinetic_energy_and_motion": "H 79%; bends C₅H₁₁O₂N groups"}, {"frequency_cm-1": 1409, "symmetry": "A", "area_percent_of_strongest": 1, "kinetic_energy_and_motion": "H 72%, C 19%; bends C₅H₁₁O₂N groups"}, {"frequency_cm-1": 1413, "symmetry": "B", "area_percent_of_strongest": 2, "kinetic_energy_and_motion": "H 83%; bends C₅H₁₁O₂N groups"}, {"frequency_cm-1": 1415, "symmetry": "A", "area_percent_of_strongest": 3, "kinetic_energy_and_motion": "H 68%, C 22%; bends C₅H₁₁O₂N groups"}, {"frequency_cm-1": 1434, "symmetry": "B", "area_percent_of_strongest": "<1", "kinetic_energy_and_motion": "H 75%, C 16%; bends C₅H₁₁O₂N groups"}, {"frequency_cm-1": 1435, "symmetry": "A", "area_percent_of_strongest": 2, "kinetic_energy_and_motion": "H 70%, C 19%; bends C₅H₁₁O₂N groups"}, {"frequency_cm-1": 1455, "symmetry": "B", "area_percent_of_strongest": 2, "kinetic_energy_and_motion": "H 87%; bends C₅H₁₁O₂N groups"}, {"frequency_cm-1": 1458, "symmetry": "A", "area_percent_of_strongest": 2, "kinetic_energy_and_motion": "H 91%; bends C₅H₁₁O₂N groups"}, {"frequency_cm-1": 1460, "symmetry": "A", "area_percent_of_strongest": 3, "kinetic_energy_and_motion": "H 92%; bends C₅H₁₁O₂N groups"}, {"frequency_cm-1": 1468, "symmetry": "B", "area_percent_of_strongest": 1, "kinetic_energy_and_motion": "H 94%; bends C₅H₁₁O₂N groups"}, {"frequency_cm-1": 1475, "symmetry": "A", "area_percent_of_strongest": 6, "kinetic_energy_and_motion": "H 94%; bends C₅H₁₁O₂N groups"}, {"frequency_cm-1": 1481, "symmetry": "B", "area_percent_of_strongest": 1, "kinetic_energy_and_motion": "H 96%; bends C₅H₁₁O₂N groups"}, {"frequency_cm-1": 1488, "symmetry": "A", "area_percent_of_strongest": 2, "kinetic_energy_and_motion": "H 96%; bends C₅H₁₁O₂N groups"}, {"frequency_cm-1": 1490, "symmetry": "B", "area_percent_of_strongest": 4, "kinetic_energy_and_motion": "H 96%; bends C₅H₁₁O₂N groups"}, {"frequency_cm-1": 1496, "symmetry": "B", "area_percent_of_strongest": 3, "kinetic_energy_and_motion": "H 94%; bends C₅H₁₁O₂N groups"}, {"frequency_cm-1": 1499, "symmetry": "A", "area_percent_of_strongest": "<1", "kinetic_energy_and_motion": "H 93%; bends C₅H₁₁O₂N groups"}, {"frequency_cm-1": 1505, "symmetry": "B", "area_percent_of_strongest": "<1", "kinetic_energy_and_motion": "H 94%; bends C₅H₁₁O₂N groups"}, {"frequency_cm-1": 1506, "symmetry": "A", "area_percent_of_strongest": 2, "kinetic_energy_and_motion": "H 94%; bends C₅H₁₁O₂N groups"}, {"frequency_cm-1": 1514, "symmetry": "B", "area_percent_of_strongest": 2, "kinetic_energy_and_motion": "H 95%; bends C₅H₁₁O₂N groups"}, {"frequency_cm-1": 1528, "symmetry": "A", "area_percent_of_strongest": "<1", "kinetic_energy_and_motion": "H 95%; bends C₅H₁₁O₂N groups"}, {"frequency_cm-1": 1589, "symmetry": "A", "area_percent_of_strongest": "<1", "kinetic_energy_and_motion": "H 72%, C 17%; bends H₂O groups"}, {"frequency_cm-1": 1653, "symmetry": "B", "area_percent_of_strongest": "<1", "kinetic_energy_and_motion": "C 69%, O 27%; stretches C–O antisymmetrically"}, {"frequency_cm-1": 1670, "symmetry": "A", "area_percent_of_strongest": "<1", "kinetic_energy_and_motion": "C 50%, H 28%, O 22%; stretches C–O antisymmetrically"}, {"frequency_cm-1": 3028, "symmetry": "A", "area_percent_of_strongest": 6, "kinetic_energy_and_motion": "H 97%; stretches C–H symmetrically"}, {"frequency_cm-1": 3030, "symmetry": "B", "area_percent_of_strongest": 3, "kinetic_energy_and_motion": "H 97%; stretches C–H symmetrically"}, {"frequency_cm-1": 3035, "symmetry": "B", "area_percent_of_strongest": 2, "kinetic_energy_and_motion": "H 96%; stretches C–H symmetrically"}, {"frequency_cm-1": 3035, "symmetry": "A", "area_percent_of_strongest": 3, "kinetic_energy_and_motion": "H 95%; stretches C–H symmetrically"}, {"frequency_cm-1": 3039, "symmetry": "B", "area_percent_of_strongest": 6, "kinetic_energy_and_motion": "H 96%; stretches C–H symmetrically"}, {"frequency_cm-1": 3041, "symmetry": "A", "area_percent_of_strongest": 100, "kinetic_energy_and_motion": "H 97%; stretches C–H symmetrically"}, {"frequency_cm-1": 3058, "symmetry": "B", "area_percent_of_strongest": 13, "kinetic_energy_and_motion": "H 97%; stretches C–H symmetrically"}, {"frequency_cm-1": 3058, "symmetry": "A", "area_percent_of_strongest": 56, "kinetic_energy_and_motion": "H 97%; stretches C–H symmetrically"}, {"frequency_cm-1": 3111, "symmetry": "B", "area_percent_of_strongest": 3, "kinetic_energy_and_motion": "H 91%; stretches C–H antisymmetrically"}, {"frequency_cm-1": 3111, "symmetry": "A", "area_percent_of_strongest": 6, "kinetic_energy_and_motion": "H 91%; stretches C–H antisymmetrically"}, {"frequency_cm-1": 3128, "symmetry": "A", "area_percent_of_strongest": 2, "kinetic_energy_and_motion": "H 90%; stretches C–H antisymmetrically"}, {"frequency_cm-1": 3129, "symmetry": "B", "area_percent_of_strongest": 34, "kinetic_energy_and_motion": "H 90%; stretches C–H antisymmetrically"}, {"frequency_cm-1": 3131, "symmetry": "B", "area_percent_of_strongest": 3, "kinetic_energy_and_motion": "H 90%; stretches C–H antisymmetrically"}, {"frequency_cm-1": 3133, "symmetry": "A", "area_percent_of_strongest": "<1", "kinetic_energy_and_motion": "H 90%; stretches C–H antisymmetrically"}, {"frequency_cm-1": 3148, "symmetry": "B", "area_percent_of_strongest": 2, "kinetic_energy_and_motion": "H 90%; stretches C–H antisymmetrically"}, {"frequency_cm-1": 3148, "symmetry": "A", "area_percent_of_strongest": 3, "kinetic_energy_and_motion": "H 90%; stretches C–H antisymmetrically"}, {"frequency_cm-1": 3151, "symmetry": "B", "area_percent_of_strongest": 6, "kinetic_energy_and_motion": "H 90%; stretches C–H antisymmetrically"}, {"frequency_cm-1": 3151, "symmetry": "A", "area_percent_of_strongest": 15, "kinetic_energy_and_motion": "H 90%; stretches C–H antisymmetrically"}, {"frequency_cm-1": 3178, "symmetry": "B", "area_percent_of_strongest": "<1", "kinetic_energy_and_motion": "H 91%; stretches C–H antisymmetrically"}, {"frequency_cm-1": 3178, "symmetry": "A", "area_percent_of_strongest": 8, "kinetic_energy_and_motion": "H 91%; stretches C–H antisymmetrically"}, {"frequency_cm-1": 3199, "symmetry": "B", "area_percent_of_strongest": 2, "kinetic_energy_and_motion": "H 91%; stretches C–H antisymmetrically"}, {"frequency_cm-1": 3199, "symmetry": "A", "area_percent_of_strongest": 6, "kinetic_energy_and_motion": "H 91%; stretches C–H antisymmetrically"}, {"frequency_cm-1": 3401, "symmetry": "A", "area_percent_of_strongest": 16, "kinetic_energy_and_motion": "H 96%; stretches O–H symmetrically"}, {"frequency_cm-1": 3459, "symmetry": "B", "area_percent_of_strongest": 5, "kinetic_energy_and_motion": "H 92%; stretches O–H antisymmetrically"}], "optical_modes_by_where_symmetry_allows_them": {"Raman and infrared": "62A + 64B"}, "mean_electronic_permittivity": 2.51}, "structure": {"cell": {"a": 8.939, "b": 6.441, "c": 12.957, "beta": 104.75}, "sites": [["Na", "2a", 0, 0.0001, 0], ["C", "4c", 0.0826, 0.5277, 0.3559], ["C", "4c", 0.0776, 0.7439, 0.7795], ["C", "4c", 0.115, 0.3606, 0.7835], ["C", "4c", 0.1886, 0.5663, 0.6459], ["C", "4c", 0.226, 0.7986, 0.8641], ["O", "2a", 0, 0.6392, 0], ["O", "4c", 0.1549, 0.1922, 0.1282], ["O", "4c", 0.2119, 0.9559, 0.9181], ["N", "4c", 0.0776, 0.5498, 0.7147], ["H", "4c", -0.0138, 0.7247, 0.8205], ["H", "4c", 0.0339, 0.3483, 0.833], ["H", "4c", 0.0477, 0.871, 0.7219], ["H", "4c", 0.092, 0.5506, 0.0206], ["H", "4c", 0.1025, 0.2277, 0.73], ["H", "4c", 0.0858, 0.3892, 0.4048], ["H", "4c", 0.1092, 0.6662, 0.4054], ["H", "4c", 0.1627, 0.5126, 0.3056], ["H", "4c", 0.1776, 0.4252, 0.5982], ["H", "4c", 0.1572, 0.7022, 0.5948], ["H", "4c", 0.2325, 0.3742, 0.8324], ["H", "4c", 0.1957, 0.0818, 0.3022], ["Br", "2b", 0, 0.046, 0.5]], "relaxed_in": "r²SCAN+rVV10", "starting_structure": "a measured one from the Crystallography Open Database"}, "ground_state": {"method": "r²SCAN+rVV10", "program": "dft", "energy_above_hull_meV_per_atom": 121, "magnetic_order": "none"}, "notes_on_the_results": {"notes": ["Its lines under 50 cm⁻¹ aren't counted among the strongest, in the shares or in the efficiencies. They lie close to the laser's own line, and their areas go nearly as the inverse square of an unsure frequency. As calculated, and in percent of the strongest line above 50 cm⁻¹, those areas are 10 at 44 and 3 at 44 cm⁻¹.", "In the vibration at 3041 cm⁻¹, with the largest move of an atom taken as 0.1 Å, the first-order changes of length include −0.03 to +0.10 Å for C–H (1.08 to 1.09 Å long).", "For the three strongest lines above 50 cm⁻¹, the sites with at least 15% of the kinetic energy are: H10 (25%), H9 (18%) and H3 (18%) in the A line at 3041 cm⁻¹; H5 (50%) and H2 (29%) in the A line at 3058 cm⁻¹; H9 (37%) and H10 (28%) in the B line at 3129 cm⁻¹. An element's sites are numbered in the structure's order.", "Polar modes are given at their transverse frequencies, with only the Raman area that is scattered within about 15 cm⁻¹ of those. Their longitudinal and oblique waves scatter at other frequencies, up to 3475 cm⁻¹, and are left out of the lines, the total and the shares.", "The remaining notes are on the crystal's structure and ground state.", "Its volume ends 6% smaller than in the measured structure from which it began. The calculation leaves out thermal and zero-point expansion."]}, "run_times": {"this_property": ["r²SCAN+rVV10 finite-difference Γ-point phonons with their ground state (43 atoms, 30 k-points): 9.1 min on 16 vCPUs (AMD EPYC).", "r²SCAN DFPT permittivity and Born charges with their ground state (43 atoms, 30 k-points, further k-points of its own for the field's response): 17 s on 16 vCPUs (AMD EPYC).", "r²SCAN DFPT Raman tensors and χ⁽²⁾ with their ground state (43 atoms, 18 k-points, further k-points of its own for the field's response): 77 s on 16 vCPUs (AMD EPYC).", "Together these used 2.8 vCPU-hours."]}}